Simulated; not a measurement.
{"property": "how strain changes a hop's barrier", "host": "rock-salt TiC", "formula": "TiC", "defect": "B on a site of C paired with a vacancy of C", "symbol": "B_C–v_C", "method": "Plane-wave PAW DFT, in a supercell of 128 sites with 4×4×4 k-points, Methfessel–Paxton smearing of 0.2 eV and the defect's own symmetry, at 0 K and without vibrations, dispersion or spin–orbit coupling. The starts are the lowest form and the highest saddle of the lowest path for long-range travel that a search with elastic bands had found in r²SCAN, without strain and with an older build. That path keeps the vacancy within 4.4 Å of the guest. PBEsol relaxed the atoms to 0.005 eV/Å without strain, and to 0.01 at each strain of the series. The saddle, to twice those forces, came from a minimum-mode search on 2×2×2 k-points that tested its curvature and order once but not its ends, and was mostly followed by relaxations across that mode and our own Newton steps along it. r²SCAN and RPBE each moved the atoms again, without strain. Each method has its own lattice and elastic constants, and its cutoff's middle is 390 eV in PBEsol, 450 eV in r²SCAN and 390 eV in RPBE. Each relaxed cell was searched for lower electronic states of that symmetry. A strained one starts from the unstrained structure and magnetic order, so another form may come lower under strain. Dipoles come from the stress less the perfect supercell's, averaged over the defect's own symmetry.", "known_error": "This kind missed its check against measurements. The main methods missed five measured migration volumes, all small and four of them in metals, by 93% of their mean size on average, and one in its sign. PBEsol came within 15% on average of ten activation volumes of diffusion in Cu, Ag, Au and Al, but those are mostly the vacancy's formation. Five interstitials' anisotropies at rest in bcc metals came within 4% on average, though four were measured only as one range. No compound or saddle's anisotropy was checked. The k-mesh suits the barrier and the migration volume, in which its error mostly cancels, but is coarse for each state's own relaxation volume and dipole. ", "definitions": "Strain and stress are positive in tension. The conventional cell's a lies along x and its b in the plane of x and y, and tensors are listed as xx, yy, zz, yz, xz and xy. The elastic dipole is minus the formation energy's slope in the strain, with the atoms' chemical potentials fixed. The relaxation volume is that energy's slope in the pressure, where 1 Å³ is 6.24 meV/GPa. It's the crystal's change of volume at a fixed number of sites. An atom's listed neighbours are only its nearest, and may leave out bonds that are over about a tenth longer. So these volumes and the series leave out the new site that a vacancy's atom may take elsewhere, which its formation volume and enthalpy would include. The barrier is the saddle's energy over the lowest form's, which needn't lie beside it, and leaves out the defect's formation. The migration dipole is the saddle's less the mean over the lowest form's orientations, and a positive migration volume means that pressure raises the barrier. Under biaxial strain the crystal is a film on the named plane with a free face, and under uniaxial stress a bar along the named direction with free sides, both by linear elasticity. Slopes are for the printed orientation under each equivalent plane or direction. The series takes at each sign the one that lowers the energy most, as if the defect could turn, and does so for the form and the saddle separately, so it gives the easiest copy of this hop, which needn't be enough for long-range travel. The barrier's slopes hold only while a strain splits the lowest form's orientations by less than kT.", "notes": ["Another saddle on the path lay within 0.15 eV of this one, and could become the highest under strain.", "The series changes the barrier by more than the margin at which the search met another form. No such rival was strained, so at the larger strains this needn't be the barrier to travel."], "host_crystal": {"space_group": "Fm-3m", "a_b_c_Å": {"PBEsol": [4.293, 4.293, 4.293], "r²SCAN": [4.327, 4.327, 4.327], "RPBE": [4.359, 4.359, 4.359]}, "volume_per_atom_Å3": {"PBEsol": 9.89, "r²SCAN": 10.13, "RPBE": 10.36}, "bulk_modulus_GPa": {"PBEsol": 268, "r²SCAN": 263, "RPBE": 238}, "elastic_constants_in_PBEsol_GPa": {"C11": 556, "C12": 124, "C44": 173}}, "lowest_form": {"structure_in_PBEsol": {"point_group_within_0.04_Å": "mm2", "in_words": "One B has 6 Ti at 2.19 to 2.22 Å, and lies on a site of C, which in the perfect crystal has 6 neighbours at a mean 2.15 Å. A site of C, which in the perfect crystal has 6 neighbours at a mean 2.15 Å, is empty, with 6 Ti at 2.24 Å from its middle.", "nearest_atoms_Å": ["B -1.06 -1.06 0.00", "Ti -1.18 1.12 0.00", "Ti 1.12 -1.18 0.00", "Ti -1.07 -1.07 -2.19", "Ti -1.07 -1.07 2.19", "Ti -1.08 -3.28 0.00", "Ti -3.28 -1.08 0.00", "Ti 1.06 1.06 -2.24", "Ti 1.07 3.31 0.00", "Ti 1.06 1.06 2.24", "Ti 3.31 1.07 0.00"]}, "elastic_dipole_eV": {"PBEsol": [5.2, 5.2, 3.9, 0.0, 0.0, -0.6], "r²SCAN": [5.3, 5.3, 3.9, 0.0, 0.0, -0.7], "RPBE": [5.2, 5.2, 4.0, 0.0, 0.0, -0.6]}, "relaxation_volume_Å3": {"PBEsol": 2.8, "r²SCAN": 2.9, "RPBE": 3.2}}, "saddle": {"structure_in_PBEsol": {"point_group_within_0.04_Å": "1", "in_words": "One B has 1 C at 1.69 Å and 2 Ti at 2.10 to 2.12 Å, and lies 0.53 Å from a site of C, which in the perfect crystal has 6 neighbours at a mean 2.15 Å. A site of C, which in the perfect crystal has 6 neighbours at a mean 2.15 Å, is empty, with 6 Ti at 2.22 to 2.30 Å from its middle. The host's other largest moves are C by 0.85 Å, Ti by 0.38 Å and Ti by 0.31 Å.", "nearest_atoms_Å": ["B -0.88 -1.05 -0.17", "C 0.33 -0.93 -1.35", "Ti 1.14 -1.22 0.41", "Ti -1.48 -1.08 -2.21", "Ti 0.82 1.08 -2.04", "Ti -1.35 1.12 0.13", "Ti 0.88 3.30 0.17", "Ti 0.89 1.05 2.43", "Ti 3.14 1.05 0.18"]}, "Bader_charges_and_volumes_in_PBEsol": "B -0.63 e and 11.0 Å³", "elastic_dipole_eV": {"PBEsol": [14.6, 7.7, 14.8, -2.3, 15.3, -1.0], "r²SCAN": [14.3, 8.4, 13.6, -2.1, 16.2, -1.8], "RPBE": [14.6, 8.1, 13.2, -1.5, 15.2, -2.0]}, "relaxation_volume_Å3": {"PBEsol": 7.4, "r²SCAN": 7.4, "RPBE": 8.0}}, "hop": {"largest_moves_between_its_ends": "C by (-1.3, 1.1, 1.1) Å", "barrier_eV": {"PBEsol": 2.28, "r²SCAN": 2.33, "RPBE": 2.08}, "migration_dipole_eV": {"PBEsol": [9.8, 3.0, 10.0, -2.3, 15.3, -1.0], "r²SCAN": [9.5, 3.6, 8.8, -2.1, 16.2, -1.8], "RPBE": [9.8, 3.3, 8.4, -1.5, 15.2, -2.0]}, "migration_volume_Å3": {"PBEsol": 4.5, "r²SCAN": 4.4, "RPBE": 4.8}, "slopes_of_the_barrier": {"meV_per_%_of_biaxial_strain": {"(0 0 1)": {"PBEsol": -83, "r²SCAN": -88, "RPBE": -90}, "(0 1 0)": {"PBEsol": -185, "r²SCAN": -165, "RPBE": -166}, "(1 0 0)": {"PBEsol": -86, "r²SCAN": -77, "RPBE": -69}}, "meV_per_%_of_strain_under_uniaxial_stress": {"[1 0 0]": {"PBEsol": -74, "r²SCAN": -71, "RPBE": -75}, "[0 1 0]": {"PBEsol": 6, "r²SCAN": 0, "RPBE": 3}, "[0 0 1]": {"PBEsol": -77, "r²SCAN": -62, "RPBE": -58}}}, "classical_rates_with_an_assumed_prefactor_of_1e13_per_s": {"at_400_°C": {"log10_of_hops_per_s": {"PBEsol": -4.1, "r²SCAN": -4.4, "RPBE": -2.6}, "factor_at_1_GPa_of_pressure": {"PBEsol": 0.61, "r²SCAN": 0.62, "RPBE": 0.6}, "range_of_the_methods_in_decades": 1.8}}}, "agreement_of_the_methods": "Each of the defect's volumes and slopes has 3 methods. Of the 8 that aren't close to zero, they agree on every sign, and their range is a median 9% of the largest size.", "series_in_PBEsol": {"hydrostatic_pressure": {"volume_change_%": [-1.5, 0.0, 1.5], "pressure_GPa": [4.15, 0.0, -3.89], "lowest_form": {"mean_distance_from_B_to_its_6_nearest_Ti_Å": [2.186, 2.198, 2.211], "mean_distance_from_an_empty_site_of_C_to_its_neighbours_Å": [2.224, 2.241, 2.258]}, "saddle": {"mean_distance_from_B_to_its_1_nearest_C_Å": [1.684, 1.691, 1.689], "mean_distance_from_an_empty_site_of_C_to_its_neighbours_Å": [2.233, 2.25, 2.268]}, "barrier_eV": [2.394, 2.279, 2.165]}, "biaxial_strain_on_(0 0 1)_unless_another_is_named": {"strain_%": [-2.0, -1.0, 0.0, 1.0, 2.0], "stress_GPa": [-14.02, -6.61, 0.0, 5.9, 11.16], "volume_change_per_unit_strain": 1.55, "lowest_form": {"plane": ["(0 1 0)", "(0 1 0)", null, "(0 0 1)", "(0 0 1)"], "mean_distance_from_B_to_its_6_nearest_Ti_Å": [2.173, 2.186, 2.198, 2.212, 2.226], "mean_distance_from_an_empty_site_of_C_to_its_neighbours_Å": [2.205, 2.223, 2.241, 2.259, 2.278]}, "saddle": {"plane": ["(0 0 1)", "(0 0 1)", null, "(0 1 0)", "(0 1 0)"], "mean_distance_from_B_to_its_1_nearest_C_Å": [1.679, 1.689, 1.691, 1.673, 1.64], "mean_distance_from_an_empty_site_of_C_to_its_neighbours_Å": [2.214, 2.232, 2.25, 2.268, 2.287]}, "barrier_eV": [2.415, 2.358, 2.279, 2.111, 1.945]}, "uniaxial_stress_along_[1 0 0]_unless_another_is_named": {"strain_%": [-1.0, 0.0, 1.0], "stress_GPa": [-5.38, 0.0, 4.84], "volume_change_per_unit_strain": 0.64, "lowest_form": {"direction": ["[0 0 1]", null, "[1 0 0]"], "mean_distance_from_B_to_its_6_nearest_Ti_Å": [2.194, 2.198, 2.204], "mean_distance_from_an_empty_site_of_C_to_its_neighbours_Å": [2.234, 2.241, 2.248]}, "saddle": {"direction": ["[0 1 0]", null, "[0 0 1]"], "mean_distance_from_B_to_its_1_nearest_C_Å": [1.688, 1.691, 1.704], "mean_distance_from_an_empty_site_of_C_to_its_neighbours_Å": [2.242, 2.25, 2.257]}, "barrier_eV": [2.282, 2.279, 2.207]}}, "run_times": ["PBEsol relaxation and search for lower states of the perfect supercell, in the DFT code (128 atoms): 115 s on 32 vCPUs (Intel Xeon).", "PBEsol relaxation and search for lower states, in the DFT code (127 atoms): 281 s on 32 vCPUs (Intel Xeon).", "PBEsol relaxations and searches for lower states under strain of the perfect supercell, in the DFT code, 6 runs (128 atoms): 162 to 566 s each on 32 vCPUs (AMD EPYC, Intel Xeon).", "PBEsol relaxations and searches for lower states under strain, in the DFT code, 3 runs (127 atoms): 583 to 1,150 s each on 32 vCPUs (AMD EPYC, Intel Xeon).", "PBEsol saddle search, in the DFT code (127 atoms): 291 s on 32 vCPUs (Intel Xeon).", "PBEsol saddle search and search for lower states, in the DFT code (127 atoms): 335 s on 32 vCPUs (AMD EPYC).", "PBEsol saddle searches and searches for lower states under strain, in the DFT code, 3 runs (127 atoms): 911 to 1,872 s each on 32 vCPUs (AMD EPYC, Intel Xeon).", "r²SCAN relaxation and search for lower states of the perfect supercell, in the DFT code (128 atoms): 67 s on 32 vCPUs (AMD EPYC).", "r²SCAN relaxation and search for lower states, in the DFT code (127 atoms): 350 s on 32 vCPUs (AMD EPYC).", "r²SCAN saddle search and search for lower states, in the DFT code (127 atoms): 1,254 s on 32 vCPUs (Intel Xeon).", "RPBE relaxation and search for lower states of the perfect supercell, in the DFT code (128 atoms): 42 s on 32 vCPUs (AMD EPYC).", "RPBE relaxation and search for lower states, in the DFT code (127 atoms): 216 s on 32 vCPUs (AMD EPYC).", "RPBE saddle search and search for lower states, in the DFT code (127 atoms): 1,286 s on 32 vCPUs (AMD EPYC)."]}